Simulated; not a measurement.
{"formula": "Mg2TeS", "space_group": "I-42d", "property": "Seebeck coefficient against doping and temperature", "of": {"carriers": "electrons"}, "method": {"name": "Boltzmann equation at a constant relaxation time, on r²SCAN's bands with spin–orbit coupling and without rVV10", "program": "The DFT code and BoltzTraP2 26.3.1", "known_error": "In our only tests with gaps over 1 eV in r²SCAN, on three oxides and TiCoSb, whose gaps reach 2.2 eV, it fell short of all 14 measured coefficients, typically by a third."}, "notes": ["BoltzTraP2 interpolated the bands from 121 k-points that symmetry leaves distinct, and misses further points near the edges by about 1 meV.", "Each mass is that of one parabolic band with as many electrons and the same conductivity or Seebeck coefficient.", "The values without an axis are for grains of all orientations side by side.", "While one sign of carrier conducts, the coefficient depends on how the relaxation time changes with energy, and not on its length. The second set of values has scattering in proportion to the density of states, which in doped crystals missed measurements by more, nearly always falling short, and sometimes had the wrong sign.", "Doping only moves the Fermi level in the static crystal's bands, which is crude at 10²¹ per cm³. Phonon drag and polarons are left out, and whether the crystal can be so doped or so heated isn't calculated.", "The remaining notes are on the crystal's structure and ground state.", "The gap in r²SCAN+rVV10 is typically 20 to 30% too narrow, by our tests.", "With spin–orbit coupling a gap in r²SCAN+rVV10 is usually too narrow, so it needn't be nearer the real one than the gap without."], "caution": "The crystal's structure or ground state is in some doubt; see the notes after the results.", "values": {"net_doping_per_cm3": [1e+18, 1e+19, 1e+20, 1e+21], "seebeck_coefficient_microvolt_per_K": {"300 K": [-366, -207, -104, -29], "600 K": [-532, -341, -177, -55], "900 K": [-608, -412, -228, -79]}, "seebeck_coefficient_with_scattering_by_density_of_states_microvolt_per_K": {"300 K": [-253, -80, -40, -12], "600 K": [-386, -199, -82, -25], "900 K": [-477, -284, -130, -39]}, "seebeck_coefficient_by_axis_microvolt_per_K": {"a": {"300 K": [-365, -208, -105, -30], "600 K": [-532, -341, -178, -59], "900 K": [-609, -413, -230, -86]}, "c": {"300 K": [-369, -206, -104, -26], "600 K": [-531, -340, -177, -47], "900 K": [-606, -409, -225, -65]}}, "conductivity_over_relaxation_time_1e18_per_ohm_m_s": {"300 K": [0.11, 1.0, 7.9, 64], "600 K": [0.085, 0.84, 7.6, 62], "900 K": [0.076, 0.75, 7.2, 60]}, "conductivity_over_relaxation_time_by_axis_1e18_per_ohm_m_s": {"a": {"300 K": [0.11, 0.99, 7.9, 64], "600 K": [0.085, 0.83, 7.6, 63], "900 K": [0.076, 0.75, 7.2, 61]}, "c": {"300 K": [0.11, 1.0, 7.9, 64], "600 K": [0.086, 0.84, 7.6, 61], "900 K": [0.076, 0.75, 7.2, 57]}}, "fermi_level_above_the_conduction_band_bottom_eV": {"300 K": [-0.03, 0.04, 0.15, 0.43], "600 K": [-0.15, -0.03, 0.12, 0.42], "900 K": [-0.31, -0.12, 0.07, 0.41]}, "conductivity_mass_in_electron_masses": {"300 K": [0.26, 0.28, 0.36, 0.44], "600 K": [0.33, 0.34, 0.37, 0.45], "900 K": [0.37, 0.37, 0.39, 0.47]}, "seebeck_mass_in_electron_masses": {"300 K": [0.37, 0.47, 0.82, 0.96], "600 K": [0.67, 0.7, 0.85, 0.94], "900 K": [0.81, 0.82, 0.88, 0.92]}, "highest_power_factor_over_relaxation_time_1e10_W_per_m_K2_s": {"300 K": 8.7, "600 K": 27, "900 K": 47}, "doping_at_that_power_factor_per_cm3": {"300 K": 1e+20, "600 K": 3e+20, "900 K": 4e+20}, "seebeck_coefficient_at_that_power_factor_microvolt_per_K": {"300 K": -94, "600 K": -120, "900 K": -138}, "with_a_coefficient_of_at_least_100_microvolt_per_K": {"highest_power_factor_over_relaxation_time_1e10_W_per_m_K2_s": {"300 K": 8.7}, "doping_at_that_power_factor_per_cm3": {"300 K": 1e+20}, "seebeck_coefficient_at_that_power_factor_microvolt_per_K": {"300 K": -101}}, "gap_of_these_bands_eV": 3.05}, "structure": {"cell": {"a": 6.052, "c": 11.97}, "sites": [["Mg", "8d", 0.2935, 0.25, 0.125], ["Te", "4a", 0, 0, 0], ["S", "4b", 0, 0, 0.5]], "relaxed_in": "r²SCAN+rVV10", "starting_structure": "a calculated one from the Alexandria database"}, "ground_state": {"method": "r²SCAN+rVV10", "program": "dft", "energy_above_hull_meV_per_atom": 55, "magnetic_order": "none"}, "notes_on_the_results": {"notes": ["The bands have a gap of 3.05 eV, against a gap of 3.17 eV without spin–orbit coupling.", "Within 0.3 eV of their bottom, the conduction bands have minima at Γ (one valley), at the zone-boundary point k = (0, 0, 1) (one valley, shared by 2 bands, 0.08 eV higher) and at Γ (one valley, 0.10 eV higher). Here k is in the reciprocal axes of the conventional cell. Valleys with a barrier of under 15 meV between them count as one.", "The highest power factor is sought among the dopings of 10¹⁷ to 10²¹ per cm³ that give the coefficient the carriers' own sign, and leave the Fermi level within 0.5 eV of the gap. At 300 K its coefficient is under 100 μV/K in size, so the carriers' own conduction of heat would leave a poor thermoelectric.", "The remaining notes are on the crystal's structure and ground state.", "Learned potentials relaxed some other structures of this formula and put them higher, and DFT didn't calculate them, so one may still be lower."]}, "run_times": {"this_property": ["r²SCAN single point, 2 runs (8 atoms): 8 s (75 k-points) and 15 s (200 k-points) on 4 vCPUs (Intel Xeon).", "r²SCAN single point with band energies, 2 runs (8 atoms, 75 k-points): 9 s (bands at 10 k-points) and 11 s (bands at 49 k-points) on 4 vCPUs (Intel Xeon 6975P-C).", "r²SCAN+SOC single point with band energies, 3 runs (8 atoms, 75 k-points): from 12 s (bands at 27 k-points) to 18 s (bands at 94 k-points) on 16 vCPUs (AMD EPYC), summing to 42 s.", "BoltzTraP2, band interpolation and Boltzmann transport (8 atoms, 16 bands, 121 irreducible k-points): 7 s on 4 vCPUs (Intel Xeon).", "BoltzTraP2, band interpolation and search for valleys (8 atoms, 16 bands, 121 irreducible k-points): 3 s on 4 vCPUs (Intel Xeon).", "Together these used 15 vCPU-minutes."]}}